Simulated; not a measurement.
{"formula": "MgHgS2", "space_group": "Cm", "property": "electronic permittivity and Born charges", "method": {"name": "HSE06 perturbation theory, with the ions held, on the structure from r²SCAN", "program": "dft", "known_error": "In our tests of HSE06 on 19 crystals without moments, the electronic permittivity was typically 2% from the measured one, and at worst 35% too low."}, "notes": ["The indices and the reflectance, at normal incidence, hold well below the gap and above the vibrations, and the polarisability is by Clausius and Mossotti's relation. A single permittivity is a mean over directions, and the single index and the reflectance follow from the mean electronic permittivity. The principal indices are listed lowest first, and the birefringence is their spread.", "Tensors have x along a and y in the plane of a and b, and a Born tensor is that of the atom at its site's listed position, with a row for each direction of the field. An element's sites are numbered in the structure's order.", "The structure's stability wasn't tested in HSE06.", "The values leave out spin–orbit coupling.", "The remaining notes are on the crystal's structure and ground state.", "The gap in r²SCAN is typically 20 to 30% too narrow, by our tests."], "caution": "Some of these results are doubtful; see the notes after them.", "values": {"electronic_permittivity": 5.28, "refractive_index": 2.3, "principal_refractive_indices": [2.273, 2.291, 2.33], "birefringence": 0.057, "reflectance_below_the_gap": 0.155, "electronic_polarisability_Å3_per_formula_unit": 13.6, "electronic_permittivity_tensor": [[5.24, 0, -0.02], [0, 5.43, 0], [-0.02, 0, 5.17]], "born_charges_e": [{"site": "Mg1", "mean": 1.97, "tensor": [[1.9, 0, 0.35], [0, 1.9, 0], [-0.24, 0, 2.11]]}, {"site": "Mg2", "mean": 1.98, "tensor": [[1.98, 0, -0.26], [0, 1.81, 0], [0.25, 0, 2.16]]}, {"site": "Hg1", "mean": 2.5, "tensor": [[2.53, 0, -0.33], [0, 2.67, 0], [0.2, 0, 2.29]]}, {"site": "Hg2", "mean": 2.49, "tensor": [[2.53, 0, 0.24], [0, 2.65, 0], [-0.23, 0, 2.29]]}, {"site": "S1", "mean": -2.3, "tensor": [[-2.08, 0, 0.01], [0, -2.58, 0], [-0.13, 0, -2.24]]}, {"site": "S2", "mean": -2.33, "tensor": [[-2.3, 0, -0.08], [0, -2.53, 0], [-0.03, 0, -2.17]]}, {"site": "S3", "mean": -2.18, "tensor": [[-2.41, 0, 0.04], [0, -1.95, 0], [0.07, 0, -2.18]]}, {"site": "S4", "mean": -2.13, "tensor": [[-2.15, 0, 0.02], [0, -1.98, 0], [0.1, 0, -2.25]]}]}, "structure": {"cell": {"a": 13.597, "b": 4.113, "c": 7.047, "beta": 100.27}, "sites": [["Mg", "2a", 0, 0, 0], ["Mg", "2a", 0.2533, 0, 0.7495], ["Hg", "2a", 0.5029, 0, 0.5053], ["Hg", "2a", 0.7493, 0, 0.2364], ["S", "2a", 0.0709, 0, 0.7035], ["S", "2a", 0.3114, 0, 0.4403], ["S", "2a", 0.5571, 0, 0.1745], ["S", "2a", 0.8171, 0, 0.9194]], "relaxed_in": "r²SCAN", "starting_structure": "a calculated one from the Alexandria database"}, "ground_state": {"method": "r²SCAN", "program": "dft", "energy_above_hull_meV_per_atom": 36, "magnetic_order": "none"}, "notes_on_the_results": {"notes": ["Those differ slightly, which adds to the error of any difference between the runs, and can by itself fail a check.", "The field's k-mesh was a little too coarse. So HSE06's response is corrected by two thirds of the change that r²SCAN shows from that mesh to a converged one, since HSE06's electronic permittivity changed by about that share in our tests. Uncorrected, the mean electronic permittivity is 5.19.", "Where the gap without exact exchange is narrow or closed, as it is here, HSE06's electronic permittivity can be far off."]}, "run_times": {"this_property": ["HSE06 single point (8 atoms, 48 k-points): 52 s on 16 vCPUs (Intel Xeon).", "HSE06 DFPT permittivity and Born charges with their ground state (8 atoms, 48 k-points): 12 min on 16 vCPUs (AMD EPYC).", "r²SCAN DFPT permittivity and Born charges with their ground state (8 atoms, 48 k-points): 25 s on 16 vCPUs (AMD EPYC).", "r²SCAN DFPT permittivity and Born charges with their ground state (8 atoms, 128 k-points, further k-points of its own for the field's response): 52 s on 16 vCPUs (AMD EPYC).", "Together these used 3.7 vCPU-hours."]}}